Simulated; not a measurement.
{"formula": "TaRu3", "space_group": "P-6m2", "property": "dilute substitutional solute", "of": {"solute": "Ba"}, "method": {"name": "r²SCAN supercell, relaxed in a fixed cell and corrected for its strain", "program": "dft", "known_error": "In pure non-magnetic metals, plain r²SCAN missed 22 measured heats of solution by 0.13 eV on average and up to 0.5, 32 changes of volume by 0.6 Å³ and up to 3.8, with transition metals' the worst, and 18 bindings with a vacancy by 0.07 eV and up to 0.2, and all three heats at saturation were 0.3 to 0.7 eV too high; no compound was checked."}, "notes": ["One atom of Ba took the place of one of Ru or Ta in a supercell of 48 atoms that repeats every 9.5 Å, and the atoms were relaxed in the fixed cell. Each of three unlike sites was calculated.", "No site between the atoms was calculated. Each relaxation kept its starting symmetry, so a lower form with less would have been missed. Zero-point motion and the entropy of vibrations are left out.", "An element's sites are numbered in the order in which the structure lists them.", "The values leave out spin–orbit coupling."], "caution": "Some of these results are doubtful; see the notes after them.", "structure": {"cell": {"a": 2.754, "c": 8.909}, "sites": [["Ta", "1a", 0, 0, 0], ["Ru", "1b", 0, 0, 0.5], ["Ru", "2h", "1/3", "2/3", 0.2661]], "relaxed_in": "r²SCAN", "starting_structure": "an ordered model of a disordered alloy, made by putting other elements into a structure from the Materials Project or the Crystallography Open Database and relaxing it with the learned potential PET-OMat"}, "values": {"replaces": "Ru", "site": ["Ru", "1b", 0, 0, 0.5], "heat_of_solution_from_its_element_eV": 4.49, "chemical_potential_of_the_replaced_atom_for_that_heat_from_its_element_eV": 0.0, "heat_of_solution_at_saturation_eV": 4.49, "change_of_volume_Å3_per_solute_atom": 12.7}, "ground_state": {"method": "r²SCAN", "program": "dft", "energy_above_hull_meV_per_atom": 311, "magnetic_order": "none"}, "notes_on_the_results": {"notes": ["Its heat of solution on Ru1 is 4.49 eV, counted from bcc Ba (space group Im-3m). That is for the growth of the host that favours the solute most, with a chemical potential, counted from the element at 0 K, of 0.00 eV for Ru, in equilibrium with solid Ta₃Ru₅ (structure by analogy). It would be 4.54 eV on Ta and 4.99 eV on Ru2, in the growth that favours each. None of the compounds of Ba that were calculated would form first in that growth, so the heat at saturation is the same. The higher that is, the less dissolves. The host lies 311 meV per atom above its competing phases, which set the chemical potentials. Its own atoms' are on average that much higher, and one element's may be several times that, which would shift the heats.", "Relaxing moves the nearest atoms: 12 Ru by 0.14 Å outwards on average. By the cell's stress and the host's bulk modulus, each atom of Ba would swell the crystal by 12.7 Å³, or 87% of a mean atom's volume. For the fixed cell's strain, 0.13 eV has been taken off its energy there. For so large a misfit, larger cells changed the heats by up to 0.2 eV in our tests. No moment was put on the solute.", "The remaining notes are on the crystal's structure and ground state.", "Another structure of this formula, one from the Materials Project in space group Pm-3m, lies 246 meV per atom below the crystal."]}, "run_times": {"this_property": ["Choice of a supercell: 5 s on 16 vCPUs (AMD EPYC).", "r²SCAN single point, 3 runs (4 atoms, 2,592 k-points): 9 to 12 s each on 4 vCPUs, summing to 32 s.", "r²SCAN single point, 6 runs (48 atoms): from 39 s (25 k-points, spin-polarised) to 2.1 min (6×6×6 k-mesh) on 16 vCPUs (AMD EPYC), summing to 7.8 min.", "r²SCAN relaxation in a fixed cell, 6 runs (48 atoms, 25 k-points): from 33 s (7 steps) to 72 s (4 steps) on 16 vCPUs (AMD EPYC), summing to 4.6 min.", "Together these used 3.4 vCPU-hours.", "Its runs, timed or not, include those on the perfect crystal, but not any shared ones behind its elements' energies and its competing phases."]}}